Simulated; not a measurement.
{"material": "amorphous SiO₂/largely crystalline HfO₂ with an oxide layer of 50% Lu and 50% Nd", "family": "dipole layers between amorphous silica and largely crystalline hafnia", "design": {"dopant": "Lu", "codopant": "Nd", "share": 50}, "added_cations_1e14_per_cm2": {"Lu": 3.63, "Nd": 3.63}, "method": "Learned potentials made this structure. NEP89 quenched the two films, and PET-MAD relaxed them, and then, with every mass set to 25 u, melted the middle of the stack at 5000 K, held it at 3200 K for 4.5 ps, cooled it to 1400 K in 9 ps and then to 100 K, and relaxed it. r²SCAN in our DFT code at 500 eV (PAW, Γ point, dipole correction) then relaxed it for up to 12 steps, towards 0.12 eV/Å. Atoms tagged 0 stayed where the potentials put them, and those tagged 2 moved as one body. The undoped stacks' and crystalline oxides' values were calculated beforehand in our DFT code, with the same PAW files. A threshold shift is the vacuum step of a blank, which is the same stack with a layer of HfO₂, less this stack's. The learned potential is poor for open 4f shells, so it melted La in place of Nd, and only the DFT relaxation tells the two apart. There Nd is trivalent, with its 4f electrons held in the core, so their levels are left out of the gap.", "check_against_measurements": "This method missed its check: for six elements, differences between mean shifts were 0.32 V off, where 0.25 was allowed and predicting no change gives 0.44. That supports a large change's direction, and not its size. The other quantities are unchecked. No measured shift was compared for Lu. No measured shift was compared for Nd.", "limits": "There is no silicon channel, gate metal or fixed charge, and the layer was put at the interface by hand. The potentials have no explicit long-range electrostatics. PET-MAD's energies favour large dipoles more than r²SCAN's do, so it probably exaggerates differences between layers. The slab's free faces can set its gap. The melt's height is fixed by an assumed volume for each oxide, which the added thickness mostly repeats.", "note": "This is one small glass. Its step scatters from glass to glass by 0.6 to 1.2 V, depending on the layer, so only the mean of many is a prediction. A state's shares are as our DFT code divides it among the atoms, and another division would give other shares.", "caution": "Some of these results are doubtful; see the notes after them.", "zero_of_the_shifts": "The blank only adds HfO₂ to HfO₂, which should shift nothing, yet its vacuum step lies 0.26 ± 0.05 V from that of the stack with no layer, for an unknown cause. So the zero of these shifts is unsure by about that much, and those from the blank were mostly more negative than the measured ones.", "threshold_shift_of_all_cells_V": {"mean": -0.295, "standard_error": 0.064, "cells": 128, "mean_from_the_stack_with_no_layer": -0.03}, "r2SCAN": {"vacuum_step_hafnia_less_silica_eV": 0.245, "slab_gap_eV": 3.568, "highest_filled_state_shares": {"O": 0.93, "Si": 0.0, "Hf": 0.06, "Nd": 0.0, "Lu": 0.01}, "lowest_empty_state_shares": {"O": 0.59, "Si": 0.2, "Hf": 0.0, "Nd": 0.21, "Lu": 0.0}, "threshold_shift_V": -1.662, "largest_force_left_eV_per_angstrom": 0.096, "dopants": {"Lu": {"effective_coordination_number": 5.42, "oxygen_bond_angstrom": 2.196, "share_of_its_oxygens_on_Si": 0.71, "share_of_its_oxygens_on_Hf": 0.29}, "Nd": {"effective_coordination_number": 5.31, "oxygen_bond_angstrom": 2.383, "share_of_its_oxygens_on_Si": 0.77, "share_of_its_oxygens_on_Hf": 0.36}}, "Si_O_Si_bridges": 38, "oxygens_on_one_Si": 20, "O_O_bonds": 0}, "structure_from_the_learned_potentials": {"cell_angstrom": [10.5, 10.5, 29.0], "elements": "O O O O O O Si O O O O O Si Si O O Si O O Si O O Si Si O O O Si O Si Si O O O O O Si O O O Si O O Si Si Si O Si Si Si Si Si O O Si Si O O O O O Si O O Si O O O O O O O Hf O Hf Hf O Hf Hf Hf O Hf O O O O O O O Hf Hf O Hf Hf O O O O Hf O O O Hf O O O O Hf O O O O O Hf O O O Hf Hf Hf O Hf O O O Hf Hf O O O O O O O O O O Hf Hf O O O Hf O O O O Nd Lu O O Nd Nd Lu Nd O O O O O Lu O O Lu", "tags": "11011101000011110100001111110101011001101010001011111001111110011000000121112121222212212121211121221121211211122111211112222122112212222121112211111111111111111111", "positions_angstrom": [[8.609, 3.358, 11.503], [5.54, 7.58, 10.839], [5.738, 10.232, 6.138], [9.858, 4.534, 13.443], [4.815, 4.488, 13.878], [7.26, 1.091, 11.31], [6.43, 6.566, 7.366], [10.286, 7.76, 12.01], [1.25, 0.537, 7.251], [0.655, 1.933, 5.131], [3.642, 8.702, 6.576], [6.142, 5.999, 8.888], [4.91, 2.992, 14.632], [4.611, 3.584, 10.645], [10.036, 1.329, 8.918], [9.166, 10.002, 13.192], [0.728, 7.141, 7.767], [2.131, 1.753, 9.391], [9.621, 7.134, 5.221], [8.644, 1.46, 8.105], [10.139, 5.967, 7.525], [3.02, 0.403, 5.458], [6.121, 5.468, 14.047], [2.58, 2.772, 12.977], [6.598, 6.841, 18.004], [8.682, 2.231, 13.898], [9.004, 8.729, 9.972], [0.66, 4.392, 14.332], [0.461, 9.756, 5.026], [10.093, 8.673, 13.367], [0.999, 1.764, 8.288], [4.221, 5.171, 10.451], [2.16, 6.698, 7.115], [0.753, 7.343, 9.387], [6.175, 3.543, 10.987], [4.944, 6.432, 6.652], [1.363, 0.512, 5.635], [7.713, 2.389, 9.08], [5.876, 2.019, 13.898], [7.773, 0.113, 7.879], [3.671, 1.178, 9.388], [8.379, 9.39, 5.709], [1.933, 4.634, 20.449], [7.14, 9.61, 6.766], [4.124, 10.233, 6.516], [3.674, 7.267, 7.287], [3.636, 2.997, 11.783], [10.28, 2.947, 6.116], [0.01, 8.371, 10.465], [7.854, 0.428, 17.214], [4.912, 6.477, 9.815], [7.451, 2.576, 10.69], [0.793, 3.118, 15.31], [0.056, 8.493, 7.172], [9.87, 8.713, 5.719], [5.189, 8.089, 12.386], [1.009, 9.605, 10.638], [3.624, 8.301, 12.582], [6.059, 6.018, 15.541], [1.287, 7.643, 17.353], [1.643, 1.493, 12.799], [9.252, 5.818, 6.168], [8.962, 2.128, 6.654], [1.059, 9.3, 13.798], [8.58, 3.635, 13.114], [9.746, 4.379, 5.525], [3.961, 7.389, 8.882], [6.796, 8.162, 7.43], [7.65, 5.815, 6.574], [4.055, 0.388, 8.009], [0.745, 3.134, 7.431], [3.95, 0.239, 10.642], [5.237, 6.715, 22.444], [9.447, 7.873, 14.645], [7.504, 2.77, 19.678], [10.09, 6.912, 16.268], [5.236, 2.831, 23.918], [7.491, 9.425, 20.22], [3.486, 4.127, 23.548], [2.834, 9.156, 17.104], [1.737, 2.832, 23.92], [6.988, 9.378, 23.545], [10.487, 0.348, 22.159], [6.987, 2.878, 21.963], [9.25, 7.766, 17.85], [5.239, 8.083, 23.915], [5.236, 0.024, 23.97], [3.716, 7.385, 18.119], [3.485, 2.876, 21.963], [2.252, 5.775, 18.51], [3.487, 9.378, 23.545], [7.46, 9.634, 18.178], [6.984, 4.127, 23.547], [0.107, 3.935, 20.007], [1.596, 1.791, 20.256], [3.022, 5.206, 16.587], [3.487, 0.35, 22.156], [0.121, 9.849, 19.339], [8.735, 6.714, 22.445], [10.49, 8.128, 21.959], [3.956, 4.719, 18.992], [9.58, 2.48, 19.035], [10.487, 9.375, 23.546], [1.474, 3.536, 18.283], [3.488, 5.6, 22.158], [0.079, 5.765, 18.944], [1.944, 7.281, 20.105], [1.736, 6.714, 22.443], [3.194, 9.907, 18.964], [0.908, 5.828, 15.028], [5.296, 2.017, 20.225], [8.737, 8.082, 23.916], [8.736, 0.024, 23.974], [8.24, 5.895, 18.598], [9.433, 0.776, 17.086], [5.642, 6.787, 13.229], [10.488, 2.875, 21.965], [0.51, 1.064, 18.553], [0.036, 7.907, 19.467], [4.964, 0.629, 18.617], [6.201, 9.314, 12.598], [5.238, 1.464, 22.445], [3.488, 8.127, 21.961], [1.736, 5.273, 23.971], [5.236, 5.274, 23.972], [3.232, 3.098, 19.896], [1.737, 1.464, 22.447], [8.738, 2.833, 23.92], [8.918, 5.452, 16.749], [3.6, 1.991, 18.218], [8.733, 5.273, 23.974], [6.985, 5.6, 22.158], [3.742, 8.233, 15.546], [6.99, 8.128, 21.96], [1.736, 8.082, 23.914], [6.989, 0.352, 22.157], [1.738, 0.023, 23.973], [3.93, 8.206, 19.955], [10.486, 4.128, 23.549], [1.6, 0.439, 16.838], [6.912, 4.22, 18.454], [8.657, 7.488, 20.248], [8.739, 1.465, 22.448], [10.484, 5.6, 22.16], [8.268, 0.8, 20.323], [5.234, 6.888, 20.446], [4.477, 2.61, 9.356], [0.046, 0.876, 14.831], [2.38, 10.054, 12.029], [7.403, 10.459, 15.712], [3.355, 2.455, 14.409], [7.056, 9.555, 10.281], [6.206, 8.338, 16.364], [2.681, 3.051, 16.589], [3.101, 6.508, 14.451], [4.748, 10.08, 16.932], [4.948, 3.273, 16.201], [8.636, 4.494, 20.228], [6.881, 1.536, 17.974], [7.373, 4.661, 13.509], [7.275, 0.547, 13.577], [5.53, 9.658, 20.021], [1.905, 4.244, 13.241], [5.309, 5.129, 17.426]]}, "structure_after_r2SCAN": {"cell_angstrom": [10.5, 10.5, 29.0], "elements": "O O O O O O Si O O O O O Si Si O O Si O O Si O O Si Si O O O Si O Si Si O O O O O Si O O O Si O O Si Si Si O Si Si Si Si Si O O Si Si O O O O O Si O O Si O O O O O O O Hf O Hf Hf O Hf Hf Hf O Hf O O O O O O O Hf Hf O Hf Hf O O O O Hf O O O Hf O O O O Hf O O O O O Hf O O O Hf Hf Hf O Hf O O O Hf Hf O O O O O O O O O O Hf Hf O O O Hf O O O O Nd Lu O O Nd Nd Lu Nd O O O O O Lu O O Lu", "tags": "11011101000011110100001111110101011001101010001011111001111110011000000121112121222212212121211121221121211211122111211112222122112212222121112211111111111111111111", "positions_angstrom": [[8.813, 3.332, 11.495], [5.642, 7.691, 10.734], [5.738, 10.232, 6.138], [10.273, 4.456, 13.356], [5.199, 4.477, 13.834], [7.458, 1.082, 11.29], [6.43, 6.566, 7.366], [10.5, 7.751, 12.034], [1.25, 0.537, 7.251], [0.655, 1.933, 5.131], [3.642, 8.702, 6.576], [6.142, 5.999, 8.888], [5.334, 2.985, 14.589], [4.783, 3.599, 10.626], [10.043, 1.304, 8.905], [9.534, 10.015, 13.242], [0.728, 7.141, 7.767], [2.174, 1.786, 9.352], [9.621, 7.134, 5.221], [8.644, 1.46, 8.105], [10.139, 5.967, 7.525], [3.02, 0.403, 5.458], [6.5, 5.474, 13.97], [2.933, 2.712, 13.021], [7.108, 6.825, 17.9], [9.077, 2.18, 13.877], [9.149, 8.786, 10.041], [1.054, 4.385, 14.296], [0.461, 9.756, 5.026], [10.394, 8.649, 13.409], [0.999, 1.764, 8.288], [4.337, 5.193, 10.509], [2.16, 6.698, 7.115], [0.8, 7.347, 9.376], [6.352, 3.575, 10.946], [4.944, 6.432, 6.652], [1.363, 0.512, 5.635], [7.767, 2.416, 9.075], [6.295, 2.034, 13.822], [7.773, 0.113, 7.879], [3.724, 1.224, 9.38], [8.379, 9.39, 5.709], [2.449, 4.692, 20.433], [7.14, 9.61, 6.766], [4.124, 10.233, 6.516], [3.674, 7.267, 7.287], [3.923, 2.906, 11.78], [10.28, 2.947, 6.116], [0.156, 8.391, 10.503], [8.312, 0.391, 17.171], [4.948, 6.519, 9.825], [7.616, 2.584, 10.708], [1.192, 3.118, 15.289], [0.056, 8.493, 7.172], [9.87, 8.713, 5.719], [5.469, 8.052, 12.357], [1.218, 9.578, 10.66], [3.914, 8.231, 12.638], [6.34, 6.137, 15.416], [1.8, 7.662, 17.278], [1.975, 1.436, 12.892], [9.252, 5.818, 6.168], [8.962, 2.128, 6.654], [1.372, 9.245, 13.843], [8.949, 3.59, 13.108], [9.746, 4.379, 5.525], [3.961, 7.389, 8.882], [6.796, 8.162, 7.43], [7.65, 5.815, 6.574], [4.055, 0.388, 8.009], [0.745, 3.134, 7.431], [4.064, 0.274, 10.612], [5.765, 6.816, 22.403], [9.744, 7.828, 14.66], [8.032, 2.802, 19.604], [10.565, 6.938, 16.244], [5.764, 2.932, 23.877], [7.968, 9.47, 20.174], [4.014, 4.228, 23.507], [3.317, 9.19, 17.041], [2.265, 2.933, 23.879], [7.516, 9.48, 23.504], [11.015, 0.45, 22.118], [7.514, 2.979, 21.922], [9.761, 7.78, 17.832], [5.767, 8.185, 23.874], [5.764, 0.125, 23.929], [4.241, 7.464, 18.063], [4.013, 2.978, 21.922], [2.754, 5.823, 18.478], [4.015, 9.479, 23.504], [7.92, 9.602, 18.131], [7.512, 4.229, 23.506], [0.639, 3.969, 19.953], [2.096, 1.885, 20.19], [3.515, 5.227, 16.54], [4.015, 0.451, 22.115], [0.625, 9.872, 19.293], [9.263, 6.815, 22.404], [11.018, 8.229, 21.918], [4.48, 4.809, 18.968], [10.117, 2.504, 18.962], [11.015, 9.476, 23.506], [2.003, 3.677, 18.244], [4.016, 5.701, 22.117], [0.595, 5.828, 18.935], [2.47, 7.337, 20.069], [2.264, 6.815, 22.402], [3.659, 9.975, 18.908], [1.335, 5.838, 14.945], [5.805, 2.099, 20.169], [9.265, 8.184, 23.875], [9.264, 0.126, 23.934], [8.748, 5.924, 18.56], [9.895, 0.729, 17.029], [6.044, 6.69, 13.0], [11.016, 2.976, 21.924], [1.008, 1.068, 18.512], [0.544, 7.931, 19.459], [5.43, 0.695, 18.578], [6.49, 9.277, 12.557], [5.766, 1.566, 22.404], [4.016, 8.228, 21.92], [2.264, 5.374, 23.93], [5.764, 5.375, 23.931], [3.766, 3.186, 19.865], [2.265, 1.565, 22.406], [9.266, 2.934, 23.879], [9.465, 5.439, 16.739], [4.068, 2.056, 18.184], [9.261, 5.375, 23.933], [7.513, 5.701, 22.117], [4.229, 8.277, 15.486], [7.518, 8.23, 21.919], [2.264, 8.183, 23.873], [7.517, 0.453, 22.116], [2.266, 0.124, 23.932], [4.436, 8.287, 19.907], [11.014, 4.229, 23.508], [2.072, 0.517, 16.759], [7.422, 4.23, 18.378], [9.162, 7.519, 20.219], [9.267, 1.566, 22.407], [11.012, 5.701, 22.119], [8.762, 0.828, 20.243], [5.781, 7.014, 20.4], [4.552, 2.652, 9.323], [0.427, 0.88, 14.835], [2.621, 9.968, 12.075], [7.822, 10.412, 15.677], [3.785, 2.413, 14.404], [7.188, 9.586, 10.285], [6.602, 8.374, 16.356], [3.117, 3.052, 16.556], [3.574, 6.42, 14.56], [5.218, 10.128, 16.905], [5.417, 3.279, 16.15], [9.154, 4.503, 20.164], [7.372, 1.531, 17.908], [7.786, 4.64, 13.577], [7.646, 0.501, 13.564], [6.014, 9.758, 19.997], [2.319, 4.211, 13.243], [5.816, 5.144, 17.374]]}, "notes_on_the_results": {"known_limit": "Where our DFT code holds a lanthanide's 4f shell in the core, it uses pslibrary's PAW files with an added f projector. That projector was set by agreement with VASP, so a repeat in VASP isn't wholly independent. "}, "run_times": ["melt and quench of 2 cells with the learned potential PET-MAD, 64 runs (164 atoms): 2,451 to 6,297 s each on 4 vCPUs (AMD EPYC, Intel Xeon).", "r²SCAN relaxation in our DFT code, 128 runs (164 atoms): 128 to 1,250 s each on 16 vCPUs (AMD EPYC, Intel Xeon).", "HSE06 single point in our DFT code, 4 runs (164 atoms): 422 to 1,020 s each on 16 vCPUs (AMD EPYC, Intel Xeon)."]}